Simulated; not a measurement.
{"formula": "Nb5Ge3", "space_group": "I4/mcm", "property": "pair of antisites", "of": {"defect": "Ge and Nb on each other's sites", "charge": 0}, "method": {"name": "r²SCAN supercell, relaxed in a fixed cell", "program": "dft", "known_error": "It wasn't checked against measurement; in seven tests a larger cell changed it by up to 0.34 eV, and may change it by more where the two atoms aren't neighbours or leave their sites."}, "notes": ["Two nearby atoms of unlike elements, from among Ge and Nb, were exchanged in a supercell of 64 atoms that repeats every 9.5 Å, and all atoms were relaxed in the fixed cell.", "An element's sites are numbered in the order in which the structure lists them."], "structure": {"cell": {"a": 6.685, "c": 12.03}, "sites": [["Nb", "4c", 0, 0, 0], ["Nb", "16l", 0.1633, 0.6633, 0.1521], ["Ge", "4a", 0, 0, 0.25], ["Ge", "8h", 0.3656, 0.8656, 0]], "relaxed_in": "r²SCAN", "starting_structure": "a calculated one from the Materials Project"}, "values": {"energy_to_exchange_two_nearby_atoms_eV": 3.65}, "ground_state": {"method": "r²SCAN", "program": "dft", "energy_above_hull_meV_per_atom": 0, "magnetic_order": "none"}, "notes_on_the_results": {"notes": ["The cheapest pair is Ge2–Nb2 (2.65 Å), whose exchange takes 3.65 eV.", "The mean distance to the atoms that were nearest to each site goes from 2.65 to 2.86 Å with Nb on Ge2's site and from 2.74 to 2.80 Å with Ge on Nb2's site. The distances that shorten by 0.4 Å or more, to under 3.6 Å, are 1 Ge–Nb from 3.09 to 2.68 Å, 2 Ge–Nb from 3.21 to 2.69 Å, 1 Nb–Nb from 4.19 to 3.31 Å and 2 Ge–Nb from 3.98 to 3.35 Å. Besides, 1 Ge and 1 Nb move by 0.7 to 0.8 Å.", "A learned potential (PET-OMat) gave DFT its first guesses, and found no other low minimum by pushing the atoms around this pair, leaving aside any in which it goes back. Also relaxed: Ge2–Nb2 (2.71 Å), 0.58 eV higher; Ge1–Nb2 (2.76 Å), 0.78 eV higher. Further pairs were relaxed only with that potential, which puts Ge2–Nb1 (2.60 Å) and Ge1–Nb1 (3.01 Å) higher, though it can misrank them."]}, "run_times": {"this_property": ["The learned potential PET-OMat, relaxations of a supercell with an antisite pair (64 atoms, 5 defect positions): 33 s on 16 vCPUs (AMD EPYC).", "r²SCAN relaxation in a fixed cell, 4 runs (64 atoms, 3×3×3 k-mesh): from 6.5 min (3 steps) to 23 min (7 steps) on 16 vCPUs (AMD EPYC), summing to 51 min.", "r²SCAN single point, 8 runs: from 6 s (16 atoms, 600 k-points) to 14 min (64 atoms, 3×3×3 k-mesh, spin-polarised) on 16 vCPUs (AMD EPYC), summing to 70 min.", "r²SCAN single point (16 atoms, 108 k-points): 8 s on 4 vCPUs (AMD EPYC).", "Together these used 32 vCPU-hours.", "Its runs, timed or not, include those on the perfect crystal."]}}